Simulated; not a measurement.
{"formula": "SrAcPt2", "space_group": "Amm2", "property": "relaxed structure and formation energy", "method": {"name": "r²SCAN", "program": "our DFT code", "known_error": "On alloys and other crystals with few anions or none in our tests, it missed measured formation enthalpies by 0.05 eV per atom and volumes by 1.5% on average."}, "notes": ["A learned potential took the relaxation's first steps, and DFT finished it. No distortion of lower symmetry was looked for, except any that an order of spins or orbitals brings, so the crystal may be unstable against one.", "The values with spin–orbit coupling rest on a further run, with no atom moved. All the others leave it out. In our tests on six compounds, our DFT code and VASP differed by 0.01 eV per atom on average in the coupling's effect on the formation energy.", "The hull is built from a list of measured and predicted phases of these elements, in the same method. Most of those were relaxed by a learned potential and then loosely by DFT, which in a few left the potential's cell as it was.", "In our tests the cohesive energies of 22 transition metals missed by 0.4 eV per atom on average, and a compound carries its elements' errors in proportion.", "The states at the Fermi level are averaged over about 0.1 eV.", "A label such as Pt1 counts that element's sites, in the structure's order.", "The formation energy is relative to fcc Sr (ferromagnetic in r²SCAN, unlike the real metal; the moments lower that metal by about 8 meV per Sr atom), fcc Ac and fcc Pt.", "Actinium has no stable isotope, so this crystal is radioactive."], "values": {"formation_energy_eV_per_atom": -1.08, "energy_above_hull_meV_per_atom": 6, "cohesive_energy_eV_per_atom": 5.25, "band_gap_eV": 0.0, "states_at_fermi_level_per_eV_per_atom": 0.46, "unenhanced_sommerfeld_coefficient_mJ_per_K2_per_mol_of_atoms": 1.09, "density_g_per_cm3": 10.84, "volume_Å3_per_atom": 26.99, "magnetic_order": "none", "formation_energy_with_spin_orbit_eV_per_atom": -1.03, "band_gap_with_spin_orbit_eV": 0.0, "states_at_fermi_level_with_spin_orbit_per_eV_per_atom": 0.48, "dimensions_of_bonding": 3, "is_polar": true, "nearest_neighbours_Å": {"Pt–Pt": 2.94, "Ac–Pt": 3.15, "Sr–Pt": 3.15}, "neighbours": {"Sr": "7 Pt (4 at 3.15, 1 at 3.17 and 2 at 3.27 Å)", "Ac": "7 Pt (4 at 3.15, 1 at 3.21 and 2 at 3.24 Å), 6 Sr (2 at 3.87 and 4 at 4.01 Å) and 2 Ac at 4.17 Å", "Pt1": "2 Pt at 2.94 Å, 4 Ac at 3.15 Å and 3 Sr (1 at 3.17 and 2 at 3.27 Å)", "Pt2": "2 Pt at 2.94 Å, 4 Sr at 3.15 Å and 3 Ac (1 at 3.21 and 2 at 3.24 Å)"}, "lowest_mixture_of_other_formulas": [{"formula": "AcPt", "space_group": "Fm-3m", "share_of_atoms": 0.5, "formation_energy_eV_per_atom": -1.271, "structure_is_from": "OQMD"}, {"formula": "SrPt", "space_group": "P6_3/mmc", "share_of_atoms": 0.5, "formation_energy_eV_per_atom": -0.902, "structure_is_by_analogy": true}], "energy_above_that_mixture_meV_per_atom": 6}, "structure": {"cell": {"a": 4.548, "b": 4.172, "c": 11.381}, "sites": [["Sr", "2a", 0, 0, 0], ["Ac", "2b", 0.5, 0, 0.2755], ["Pt", "2a", 0, 0, 0.7212], ["Pt", "2b", 0.5, 0, 0.5573]], "relaxed_in": "r²SCAN", "before_relaxation": {"source": "a calculated one from the Alexandria database", "space_group": "Amm2", "cell": {"a": 4.578, "b": 4.187, "c": 11.418}, "sites": [["Sr", "2a", 0, 0, 0], ["Ac", "2b", 0.5, 0, 0.2755], ["Pt", "2a", 0, 0, 0.7221], ["Pt", "2b", 0.5, 0, 0.5581]]}}, "notes_on_the_results": {"notes": ["Learned potentials relaxed some other structures of this formula and put them higher, and DFT didn't calculate them. The nearest is in space group Fm-3m, and is estimated to lie about 90 meV per atom higher.", "The relaxed crystal is itself among the listed phases, one from Alexandria.", "No lower state came from starting with parallel spins."]}, "run_times": {"relaxation_and_ground_state": ["The learned potential PET-MAD, first guess at the structure, which DFT may not use (4 atoms): 9 s on 4 vCPUs (AMD EPYC).", "Our DFT code, r²SCAN single point, 4 runs (4 atoms): from 7 s (270 k-points, light settings) to 23 s (270 k-points, spin-polarised, light settings) on 4 vCPUs (AMD EPYC), summing to 59 s.", "Our DFT code, r²SCAN relaxation (4 atoms, 420 k-points, 6 steps): 55 s on 4 vCPUs (AMD EPYC).", "Our DFT code, r²SCAN relaxation (4 atoms, 1,944 k-points, 5 steps): 68 s on 16 vCPUs (AMD EPYC).", "Our DFT code, r²SCAN single point with band energies (4 atoms, 420 k-points, bands at 318 k-points): 34 s on 4 vCPUs (AMD EPYC).", "Our DFT code, r²SCAN single point with density of states (4 atoms, 1,500 k-points): 47 s on 4 vCPUs (AMD EPYC).", "Our DFT code, r²SCAN+SOC single point with density of states (4 atoms, 1,500 k-points): 2.5 min on 16 vCPUs (Intel Xeon).", "Together these used 71 vCPU-minutes."]}}